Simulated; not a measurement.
{"formula": "BaAl2Si2", "space_group": "Cmcm", "property": "surface energy and work function", "of": {"face": "(0 0 1)", "terminations": ["Ba, with Si at 1.20 Å beneath it as cut", "Si, with Al at 1.02 Å beneath it as cut"]}, "method": {"name": "r²SCAN on a slab", "program": "dft", "known_error": "In our r²SCAN tests, work functions were 0.2 eV too low on average and up to 0.7 (37 faces of 16 crystals), and five elements' mean surface energies within 21% of measurement; compounds' are untested."}, "notes": ["The surface stress is rough: in our test on one face of a metal, it went from 0.8 to 1.9 N/m with the mesh and the thickness.", "The cut breaks 21.4 Ba–Al (3.65 to 3.86 Å), 12.9 Ba–Si (3.31 to 3.38 Å) and 4.3 Si–Si (2.40 Å) bonds per nm², for the two new faces together.", "The slab's two sides differ, so its energy and stress are their means, and any pair of numbers is in the order of the terminations.", "The slab is bare and stoichiometric. A learned potential (PET-OMat) chose its cut and starting positions, from which r²SCAN relaxed it, with its middle held. A reconstruction may have been missed, and no other thickness was tried.", "The remaining notes are on the crystal's structure and ground state.", "A real form can lie above another if it is made at high pressure or temperature. DFT can also misrank two forms, as r²SCAN puts rutile above anatase, and hcp Co above bcc."], "caution": "Some of these results are doubtful; see the notes after them.", "values": {"mean_surface_energy_J_per_m2": 0.89, "work_function_eV": [1.74, 4.24], "mean_tensile_surface_stress_averaged_over_directions_N_per_m": -0.3, "outer_atoms_move_out_from_slab_middle_A": [{"Ba": -0.35}, {"Si": -0.7}]}, "structure": {"cell": {"a": 4.323, "b": 10.796, "c": 10.269}, "sites": [["Ba", "4c", 0, 0.0854, 0.25], ["Al", "8f", 0, 0.3783, 0.0338], ["Si", "8f", 0, 0.2005, 0.6331]], "relaxed_in": "r²SCAN", "starting_structure": "a calculated one from the Materials Project", "slab": {"atoms": 20, "thickness_A": 20.5, "surface_cell": {"a": 4.32, "b": 5.81, "gamma": 68.2}}}, "ground_state": {"method": "r²SCAN", "program": "dft", "energy_above_hull_meV_per_atom": 64, "magnetic_order": "none"}, "notes_on_the_results": {"notes": ["Relaxing forms new Si–Si bonds of 2.54 Å in place of severed ones.", "It moves Si atoms by up to 1.1 Å, so the values are of a face that has rearranged, and may no longer end as it was cut.", "Another cut of this face gives 0.9 J/m².", "The remaining notes are on the crystal's structure and ground state.", "The crystal lies 64 meV per atom above another structure of this formula, a measured one (COD 4308097) in space group Pnma."]}, "run_times": {"this_property": ["The learned potential PET-OMat, first guess at the structure, which DFT may not use (10 atoms): 10 s on 4 vCPUs (AMD EPYC).", "The learned potential PET-OMat, screening and relaxations of candidate slabs, 3 runs (at most 112 atoms): from 36 s (1 face) to 4.0 min (14 faces) on 16 vCPUs (AMD EPYC), summing to 5.2 min.", "r²SCAN relaxation in a fixed cell, 4 runs (cell with vacuum): from 30 s (30 atoms, 36 k-points, 6 steps) to 71 s (40 atoms, 35 k-points, 6 steps) on 16 vCPUs, summing to 3.2 min.", "r²SCAN single point, 8 runs: from 11 s (10 atoms, 1,080 k-points) to 2.2 min (50 atoms, 36 k-points, cell with vacuum) on 16 vCPUs (Intel Xeon), summing to 7.1 min.", "Together these used 4.1 vCPU-hours.", "These runs were for 4 cuts of its faces together."]}}